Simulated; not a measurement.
{"formula": "BaPd(SO4)2", "space_group": "C2/m", "property": "lattice thermal conductivity", "of": {"temperature_K": 300}, "method": {"name": "the phonons' Boltzmann equation with three-phonon, four-phonon and isotope scattering, and wave-like tunnelling between branches, on forces from r²SCAN", "program": "The DFT code, phono3py 4.13 and FourPhonon 1.3, with our own scripts for the force constants", "known_error": "In our tests near 300 K, some in PBEsol, crystals that were too anharmonic for this method or had imaginary modes came out at 0.3 to 4 times the measured value."}, "notes": ["The crystal is taken as perfectly ordered, and any mixing of its elements on one kind of site, as in a solid solution, would usually lower the conductivity, and greatly if their masses differ widely.", "An element's sites are numbered in the order in which the structure lists them.", "Wavevectors q are in the reciprocal axes of the conventional cell.", "The remaining notes are on the crystal's structure and ground state.", "In our tests on compounds of Rh, Ir, Pd, Pt or Au with oxygen or a halogen, the gap in r²SCAN was typically 30 to 50% narrower than HSE06's, which may itself be too wide."], "caution": "Some of these results are doubtful; see the notes after them.", "structure": {"cell": {"a": 10.408, "b": 5.069, "c": 8.14, "beta": 118.7}, "sites": [["Ba", "2a", 0, 0, 0], ["Pd", "2c", 0, 0, 0.5], ["S", "4i", 0.406, 0, 0.232], ["O", "4i", 0.285, 0, 0.2724], ["O", "4i", 0.3637, 0, 0.0317], ["O", "8j", 0.0027, 0.2606, 0.314]], "relaxed_in": "r²SCAN", "starting_structure": "a calculated one from the Alexandria database"}, "values": {"conductivity_W_per_m_K": null}, "ground_state": {"method": "r²SCAN", "program": "dft", "energy_above_hull_meV_per_atom": 25, "magnetic_order": "none"}, "notes_on_the_results": {"notes": ["The conductivity isn't settled, since the calculation gives its phonons a mean width of 13.4% of their frequencies, which is too wide for the method, whose limit is 8%. That width may be the method's error, since the crystal has stiff bonds, with phonons up to 1287 cm⁻¹, and where such bonds swing, as in a molecular ion, this method can overstate four-phonon scattering. Without four-phonon scattering, whose calculated rates are unsure once they are so high, the mean width would be 5.5%. The fitted force constants give no imaginary phonon.", "The solution itself came to 0.92 W/(m K), as a mean over directions. That and the figures below may be far off, and count as no values. In our tests, crystals that were too anharmonic mostly came out at 0.4 to 0.9 times their measured conductivities, but CuI at 4 times. The force constants were fitted to the forces in 118 randomly displaced supercells, with Born charges found by perturbation theory with r²SCAN.", "By direction, the solution came to 0.60 W/(m K) along a, 1.32 along b and 0.80 along c, and its principal values are 0.59, 0.84 and 1.32. The lowest lies 7° from a.", "The heat capacity is 1.76 MJ/(m³ K). In displacements as large as classical thermal motion's, the cubic forces are 14% of the harmonic ones. The strongest bonds set that figure, which says little of a loosely held atom. Over all the modes, most of which carry little heat, the phonons' widths are on average 13.4% of their frequencies, and would be 5.5% without four-phonon scattering. Four-phonon collisions make 41% of the scattering of those that carry the heat.", "Half of the heat is carried by phonons below 48 cm⁻¹, and nine tenths below 319, in a spectrum that reaches 1287 and whose widest gap runs from 691 to 941. Half is carried by free paths of over 2.1 nm, in modes that hold 2.9% of the heat capacity. Half is carried by phonons that are faster than 2.3 km/s, and half by those that live longer than 0.93 ps. These medians follow whichever modes still carry the heat, so more scattering can raise them. Those figures are of the mean over directions. In the worst one, half of the heat is carried by modes that hold 0.38% of the heat capacity, and the carriers' velocities have a median component that way of 1.7 km/s, and their lifetimes a median of 2.5 ps. In the best, those are 4.1%, 1.8 km/s and 0.52 ps.", "By frequency, in steps of 100 cm⁻¹ from zero, the shares of the heat are 69, 14, 5, 4, 0, 2 and 2%, with 4% above 700. By branch, counted from the lowest at each wavevector, the first 6 carry 26, 19, 13, 3, 2 and 4%, and the other 30 together 33%.", "These are the 8 modes with the largest shares of the heat on this mesh of 770 wavevectors, each with its number of equivalent wavevectors, its frequency, speed and lifetime, and their joint share: branch 3 at q = (1/5, 0, −1/7), ×2, 23 cm⁻¹, 3.6 km/s, 12 ps, 3.3%; branch 1 at q = (1/5, 0, −1/7), ×2, 11 cm⁻¹, 3.0 km/s, 13 ps, 2.4%; branch 3 at q = (1/5, 0, 0), ×2, 23 cm⁻¹, 3.0 km/s, 8.5 ps, 1.6%; branch 2 at q = (1/5, 1/11, −1/7), ×4, 23 cm⁻¹, 2.6 km/s, 7.1 ps, 1.6%; branch 2 at q = (0, 0, 1/7), ×2, 16 cm⁻¹, 2.6 km/s, 9.9 ps, 1.3%; branch 2 at q = (0, 1/11, 0), ×2, 18 cm⁻¹, 3.0 km/s, 8.1 ps, 1.3%; branch 1 at q = (0, 0, 1/7), ×2, 10 cm⁻¹, 2.4 km/s, 10 ps, 1.2%; branch 2 at q = (3/5, 0, −1/7), ×2, 28 cm⁻¹, 3.6 km/s, 6.1 ps, 0.9%. The modes nearest Γ also stand for the longer waves that the mesh misses, so their shares, and those of the lowest frequencies, depend on the mesh. The four-phonon rates are sampled at random, so the lifetime and share of a mode that is scattered mostly that way can be far off.", "It would be 78% higher without four-phonon scattering, the same with one isotope of each element, and 2% lower by relaxation times, which treat every collision as resisting the flow. Tunnelling between modes gives 40% of it, or 0.37 W/(m K), which is left out of the shares of the heat above. Our own correction for the longest sound waves, which phono3py's mesh samples poorly, gives 5% of the conductivity. In grains of 100 nm, whose walls scatter every phonon, it is 0.88 W/(m K), or 96% as much. That includes 0.37 W/(m K) of tunnelling, which was calculated again with the walls' scattering added to the modes' widths. Of the heat in those grains, tunnelling aside, half is carried below 52 cm⁻¹ and nine tenths below 321, and the lowest three branches carry 55%. With tunnelling, the conductivity within such a grain is 0.56 W/(m K) along a, 1.29 along b and 0.76 along c. Tunnelling isn't calculated again for the mean values without four-phonon scattering and with one isotope of each element, but is held at 0.37 W/(m K).", "By the fitted force constants, the lowest optical mode at Γ is 71 cm⁻¹, with 99% of its kinetic energy on O (74% on O3 and 14% on O2); and the lowest mode of the waves that double the cell, at the zone-boundary point q = (1, 0, 0), is 19 cm⁻¹, moving the atoms mostly along c, with 33% of its kinetic energy on Ba, 27% on Pd, 26% on O (15% on O3) and 13% on S. Under 40 cm⁻¹ the fit can be off by tens of cm⁻¹, and can hide a weak instability. A mode can be low because its atoms are heavy, so these shares needn't show which atom is held most loosely.", "At 300 K its phonons are strongly damped. Heat then also shifts their frequencies, which is left out, and can change the value by a third or more. The widths and the four-phonon share may be too high, and the conductivity too low, since the crystal has stiff bonds, with phonons up to 1287 cm⁻¹, and where such bonds swing, as in a molecular ion, this method can overstate four-phonon scattering.", "A separate calculation of its harmonic spectrum, by frozen waves, found no imaginary mode at its own wavevectors."]}, "run_times": {"this_property": ["Drawing of randomly displaced supercells: 2 s on 4 vCPUs (AMD EPYC).", "r²SCAN single point, 98 runs: from 7 s (60 atoms, 6 k-points) to 31 s (60 atoms, 12 k-points) on 16 vCPUs, summing to 19 min.", "r²SCAN single point, 24 runs (36 atoms): from 16 s (2×2×2 k-mesh) to 25 s (12 k-points) on 4 vCPUs (AMD EPYC), summing to 8.2 min.", "r²SCAN DFPT permittivity and Born charges with their ground state (12 atoms, 100 k-points, further k-points of its own for the field's response): 21 s on 16 vCPUs (AMD EPYC).", "phono3py and FourPhonon, phonon Boltzmann transport with three-phonon scattering and randomly sampled four-phonon processes, after a fit of force constants to given forces (12 atoms, 770 three-phonon q-points): 7.1 min on 16 vCPUs (AMD EPYC).", "Together these used 7.7 vCPU-hours."]}}